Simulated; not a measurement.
{"formula": "La3Ni2Pt7", "space_group": "R-3m", "property": "magnetic moments under pressure", "method": {"name": "r²SCAN, from cells of slightly less and more volume with the shape and atoms relaxed, at 0 K", "program": "dft", "known_error": "In our tests of r²SCAN on three strongly magnetic metals, the net moment's fall with pressure was within 12% of the measured one in two of them, but three times too small in YFe₂, and in 29 crystals whose d ln m/d ln V was 1 or more, another meta-GGA found no magnetic order in half, and typically differed by a factor of two in the rest."}, "notes": ["The values leave out spin–orbit coupling.", "The remaining notes are on the crystal's structure and ground state.", "r²SCAN can give a metal moments that are too large, or that the real one lacks, and can choose the wrong order."], "caution": "The crystal's structure or ground state is in some doubt; see the notes after the results.", "values": {"log_moment_slope_with_log_volume": 1.81, "hydrostatic_bulk_modulus_GPa": 161}, "structure": {"cell": {"a": 5.446, "c": 25.883}, "sites": [["La", "3a", 0, 0, 0], ["La", "6c", 0, 0, 0.1388], ["Ni", "6c", 0, 0, 0.333], ["Pt", "3b", 0, 0, 0.5], ["Pt", "18h", 0.1656, 0.8344, 0.2551]], "relaxed_in": "r²SCAN", "starting_structure": "a calculated one from the Alexandria database"}, "ground_state": {"method": "r²SCAN", "program": "dft", "energy_above_hull_meV_per_atom": 18, "magnetic_order": "ferromagnetic", "kind_of_order_is_decided_in_this_method": false}, "notes_on_the_results": {"notes": ["With 2% less and more volume (steps of 0.02 in ln V), and the shape and atoms relaxed, in the same magnetic order, the pressure changes by +3.39 and −3.07 GPa, which is a bulk modulus of 161 GPa. Each 1% of volume changes a by 0.31% and c by 0.39%.", "The integral of the spin density's size, which is 0.18 μB per atom, changes by −3.63% when squeezed and by +3.60% when stretched, so d ln m/d ln V is 1.81. The net moment changes by −0.022 and +0.023 μB per formula unit.", "The remaining notes are on the crystal's structure and ground state.", "The magnetic order is undecided, since the lowest states are too close to rank with confidence."]}, "run_times": {"this_property": ["r²SCAN relaxation in a fixed cell, 5 runs (12 atoms, 500 k-points, spin-polarised): from 29 s (1 step) to 61 s (3 steps) on 16 vCPUs (Intel Xeon), summing to 3.5 min."]}}